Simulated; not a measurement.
{"formula": "NaMnI4", "space_group": "C2/m", "property": "orbital make-up of the electronic states", "method": {"name": "r²SCAN+U+rVV10 (U = 1.7 eV on Mn), with Löwdin's projections of the states", "program": "our DFT code", "known_error": "In our tests on eleven compounds of Cr to Ni, VASP's U, which acts on other orbitals than our DFT code's, gave the d states 1 to 9 points more of the valence edge, in one made the lowest empty state another band's, and moved the d states' centre up by up to 0.4 eV and the anion's p down by up to 0.6 in the five where those were compared, while another choice of orbitals often changes a share by 10 to 60% of itself."}, "notes": ["Our DFT code projects the states on free atoms' orbitals, made orthogonal by Löwdin's method, and our own script averages over energy, so counts and shares are approximate.", "A shell's centre is the mean energy of the middle 80% of its filled states, over all its element's atoms, and its marks are the means around their 10% and 90% points. Its count includes its share of the bonds, so a formally empty shell has one too.", "Energies are from the Fermi level, and states are counted down to −12 eV, or −17 for I 5p. A shell may have gaps between its marks, so its centre is a mean and needn't be a level. Weight in a distant band can pull a mark far out, and the centre too.", "The U lowers the filled states of the shell that it acts on and raises the empty ones, so these figures depend on its size.", "Densities of states are of both spins, and are converged to about 5%, except beside narrow peaks and in dips. Those at the Fermi level are averaged over about 0.1 eV, so beside a steep edge they take in its tail.", "The rest of the states lies in shells that aren't named, such as most elements' outer s, or in no orbital, as between the atoms. Most metals' empty p shells aren't projected on, so their neighbours' counts and shares take in part of that weight.", "These states are calculated without spin–orbit coupling, which would split I 5p.", "The remaining notes are on the crystal's structure and ground state.", "r²SCAN+U+rVV10 can choose the wrong magnetic order, or give one to a crystal that really has none."], "caution": "The crystal's structure or ground state is in some doubt; see the notes after the results.", "values": {"filled_shells": {"Mn 3d": {"electrons_per_atom": 5.3, "centre_eV": -4.18, "lower_mark_eV": -4.5, "upper_mark_eV": -2.2}, "I 5p": {"electrons_per_atom": 5.4, "centre_eV": -1.67, "lower_mark_eV": -3.4, "upper_mark_eV": -0.4}}, "states_at_the_fermi_level_per_eV_per_atom": 0.41, "mean_states_per_eV_per_atom_in_ranges_from_the_fermi_level": {"−1.5 to 0 eV": 1.17, "−0.3 to 0 eV": 0.67, "0 to 0.3 eV": 0.44, "0 to 1.5 eV": 0.11}, "shares_at_the_fermi_level_percent": {"I 5p": 91, "Mn 3d": 8, "the rest": 2}, "states_at_the_fermi_level_per_eV_per_atom_of_its_element": {"Mn 3d": 0.19, "I 5p": 0.56}}, "structure": {"cell": {"a": 14.433, "b": 4.241, "c": 7.641, "beta": 116.81}, "sites": [["Na", "2a", 0, 0, 0], ["Mn", "2d", 0, 0.5, 0.5], ["I", "4i", 0.1293, 0, 0.7622], ["I", "4i", 0.3756, 0, 0.6843]], "relaxed_in": "r²SCAN+U+rVV10 (U = 1.7 eV on Mn)", "starting_structure": "a calculated one from the Alexandria database"}, "ground_state": {"method": "r²SCAN+U+rVV10", "program": "our DFT code", "energy_above_hull_meV_per_atom": 108, "magnetic_order": "ferromagnetic"}, "notes_on_the_results": {"notes": ["Within 1.5 eV of the Fermi level the density of states, per eV and atom and averaged over about 0.1 eV, is highest (1.73) at −0.60 eV. It stays above half of that from −2.98 to −0.23 eV, which reaches beyond those 1.5 eV. Within 1.5 eV of the Fermi level it is lowest (0.000) at the upper end of that range.", "The remaining notes are on the crystal's structure and ground state.", "The electrons with a U may settle in several states, and this is the lowest that a search found in this cell.", "The crystal comes out as a metal with its U, which suits insulators: a U favours moments, and an order of charges or orbitals that would open a gap can be missed.", "Spin–orbit coupling takes the ground state's density of states at the Fermi level from 0.41 to 0.63 per eV per atom. So large a change may come from a sharp peak, and is then unreliable."]}, "run_times": {"this_property": ["Our DFT code, r²SCAN+U+rVV10 single point with density of states (6 atoms, 405 k-points, 2,560-point k-mesh for the density of states, spin-polarised): 70 s on 16 vCPUs (AMD EPYC)."]}}